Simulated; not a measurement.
{"formula": "CaMgSiO4", "space_group": "Pnma", "property": "relaxed structure and formation energy", "method": {"name": "r²SCAN", "program": "dft", "known_error": "On oxides and halides in our tests, it missed measured formation enthalpies by 0.07 eV per atom and volumes by 1% on average. Its competing phases and elements may have used any of our builds. Put on one zero, their energies agreed within 0.13 meV per atom in nine of ten, but about one magnetic run in fifty ended in another state."}, "notes": ["A learned potential took the relaxation's first steps, and DFT finished it. No distortion of lower symmetry was looked for, except any that an order of spins or orbitals brings, so the crystal may be unstable against one.", "The hull is built from a list of measured and predicted phases of these elements, in the same method. Most of those were relaxed by a learned potential and then loosely by DFT, which in a few left the potential's cell as it was.", "A label such as O1 counts that element's sites, in the structure's order.", "The formation energy is relative to fcc Ca, hcp Mg, diamond Si and O₂ molecules.", "The gap in r²SCAN is typically 20 to 30% too narrow, by our tests."], "caution": "Some of these results are doubtful; see the notes after them.", "structure": {"cell": {"a": 11.091, "b": 6.366, "c": 4.815}, "sites": [["Ca", "4c", 0.2236, 0.25, 0.4777], ["Mg", "4a", 0, 0, 0], ["Si", "4c", 0.4194, 0.25, 0.911], ["O", "4c", 0.0518, 0.25, 0.7476], ["O", "4c", 0.4232, 0.25, 0.2469], ["O", "8d", 0.1469, 0.5448, 0.2723]], "relaxed_in": "r²SCAN", "before_relaxation": {"source": "a measured one from the Crystallography Open Database", "space_group": "Pnma", "cell": {"a": 11.11, "b": 6.389, "c": 4.828}, "sites": [["Ca", "4c", 0.2232, 0.25, 0.4775], ["Mg", "4a", 0, 0, 0], ["Si", "4c", 0.4184, 0.25, 0.911], ["O", "4c", 0.051, 0.25, 0.746], ["O", "4c", 0.4223, 0.25, 0.2457], ["O", "8d", 0.1475, 0.5457, 0.2733]]}}, "values": {"formation_energy_eV_per_atom": -3.217, "energy_above_hull_meV_per_atom": 0, "cohesive_energy_eV_per_atom": 6.05, "band_gap_eV": 5.46, "gap_is_direct": true, "least_direct_gap_eV": 5.46, "density_g_per_cm3": 3.06, "volume_Å3_per_atom": 12.14, "magnetic_order": "none", "dimensions_of_bonding": 3, "is_polar": false, "nearest_neighbours_Å": {"Si–O": 1.62, "Mg–O": 2.08, "Ca–O": 2.29}, "neighbours": {"Ca": "6 O at 2.29 to 2.48 Å [CaO₆ octahedron, angles 66 to 110°]", "Mg": "6 O (2 at 2.08, 2 at 2.11 and 2 at 2.18 Å) [MgO₆ octahedron, angles 75 to 105°]", "Si": "4 O (1 at 1.62, 2 at 1.64 and 1 at 1.66 Å) [SiO₄ tetrahedron, angles 102 to 116°]", "O1": "1 Si at 1.66 Å, 2 Mg at 2.08 Å and 1 Ca at 2.31 Å", "O2": "1 Si at 1.62 Å, 2 Mg at 2.18 Å and 1 Ca at 2.48 Å", "O3": "1 Si at 1.64 Å, 1 Mg at 2.11 Å and 2 Ca at 2.29 and 2.40 Å"}, "shortest_distances_of_other_pairs_Å": {"Mg–Si": 2.69, "Ca–Si": 3.01, "Mg–Mg": 3.18, "Ca–Mg": 3.46, "Si–Si": 3.75}, "lowest_mixture_of_other_formulas": [{"formula": "Ca2SiO4", "space_group": "Pnma", "share_of_atoms": 0.5, "formation_energy_eV_per_atom": -3.327, "structure_is_from": "the Materials Project"}, {"formula": "Mg2SiO4", "space_group": "Pnma", "share_of_atoms": 0.5, "formation_energy_eV_per_atom": -3.079, "structure_is_from": "the Materials Project"}], "energy_above_that_mixture_meV_per_atom": -14}, "measured": ["Measured at an unlisted temperature: a = 11.110 Å, b = 6.389 Å and c = 4.828 Å (Pilati et al., Acta Crystallographica B, 1995; COD 2101344). The relaxed volume is 0.8% smaller. In the measured cell, the relaxed fractional coordinates put every atom within 0.02 Å of its measured place.", "The measured heat capacity is 17.57 J/(K·mol of atoms), at 298 K (assessed by Robie and Hemingway, U.S. Geological Survey Bulletin 2131, 1995).", "The measured standard entropy is 15.44 J/(K·mol of atoms), at 298 K (assessed by Robie and Hemingway, U.S. Geological Survey Bulletin 2131, 1995).", "Measured: density 3.046 g/cm³ (monticellite, 298 K).", "Measured: formation enthalpy -2251.3 kJ/mol (monticellite, 298 K).", "Measured: formation enthalpy -2251 kJ/mol (monticellite, 298 K).", "Measured: formation enthalpy -2253.1 kJ/mol (monticellite, 298 K).", "Measured: volume 12.20 Å³/atom (diffraction).", "Measured: volume 12.24 Å³/atom (diffraction)."], "notes_on_the_results": {"notes": ["Through its 6 O, Ca shares edges with 2 Mg and 1 Si, and corners with 4 Ca (Ca–O–Ca 119°), 4 Mg and 4 Si. Through its 6 O, Mg shares edges with 2 Ca, 2 Mg and 2 Si, and corners with 4 Ca and 2 Si. Through its 4 O, Si shares edges with 1 Ca and 2 Mg, and corners with 4 Ca and 2 Mg.", "Learned potentials relaxed some other structures of this formula and put them higher, and DFT didn't calculate them, so one may still be lower.", "The relaxed crystal is itself among the listed phases, one from the Materials Project, and the Materials Project or the COD lists a sample in its space group.", "No moments survive from a start with parallel spins.", "The band gap is direct, at Γ."]}, "run_times": {"relaxation_and_ground_state": ["r²SCAN single point (28 atoms, 24 k-points, spin-polarised): 3 s on one H100 GPU.", "r²SCAN single point (28 atoms, 120 k-points): 42 s on 4 vCPUs (Intel Xeon Platinum 8259CL).", "r²SCAN relaxation (28 atoms, 24 k-points, 4 steps): 16 s on 4 vCPUs (Intel Xeon 6975P-C).", "r²SCAN single point with band energies, 2 runs (28 atoms, 24 k-points): 15 s (bands at 4 k-points) and 34 s (bands at 67 k-points) on 4 vCPUs (Intel Xeon).", "Together these used 7.1 vCPU-minutes and 3 s of an H100."]}}